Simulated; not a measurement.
{"formula": "Mn4O7F", "space_group": "P2_1", "property": "magnetic ground state among collinear orders", "method": {"name": "r²SCAN+U (U = 1.7 eV on Mn)", "program": "dft", "known_error": "On oxides and halides with a U in our tests, it told rightly whether a magnet has a net moment or is an antiferromagnet in 158 of 184, missed measured ordered moments by 0.3 μB on average, and gave an order to 10 of 11 that really have none. Its competing phases and elements may have used any of our builds. Put on one zero, their energies agreed within 0.13 meV per atom in nine of ten, but about one magnetic run in fifty ended in another state."}, "notes": ["The moments are spins alone, and a site's is that within a sphere whose radius is about 0.4 of its atom's shortest bond.", "A label such as Mn1 counts that element's sites, in the structure's order.", "The polarisation is averaged over about 0.1 eV."], "caution": "Some of these results are doubtful; see the notes after them.", "structure": {"cell": {"a": 5.387, "b": 4.867, "c": 8.792, "beta": 91.43}, "sites": [["Mn", "2a", 0.0857, 0, 0.3793], ["Mn", "2a", 0.1061, 0.0115, 0.874], ["Mn", "2a", 0.3796, 0.5043, 0.8859], ["Mn", "2a", 0.4016, 0.5225, 0.3753], ["O", "2a", 0.1358, 0.6818, 0.2556], ["O", "2a", 0.1374, 0.336, 0.996], ["O", "2a", 0.1369, 0.6811, 0.7632], ["O", "2a", 0.1421, 0.3374, 0.4832], ["O", "2a", 0.3555, 0.1861, 0.764], ["O", "2a", 0.3626, 0.8375, 0.9937], ["O", "2a", 0.3623, 0.8464, 0.4903], ["F", "2a", 0.378, 0.1761, 0.2498]], "relaxed_in": "r²SCAN+U (U = 1.7 eV on Mn)", "starting_structure": "a calculated one from the Materials Project"}, "values": {"magnetic_order": "ferromagnetic", "kind_of_order_is_decided_in_this_method": false, "net_moment_μB_per_formula_unit": 13.0, "magnetisation_T": 1.32, "site_moments_μB": {"Mn1": 3.09, "Mn2": 2.74, "Mn3": 2.67, "Mn4": 3.09, "O1": -0.06, "O2": -0.05, "O3": -0.04, "O4": -0.14, "O5": -0.04, "O7": -0.1}, "spin_polarisation_at_fermi_level_percent": 100, "whole_band_gap_of_the_insulating_spin_eV": 2.89, "list_of_orders": [{"order": "parallel spins", "energy_meV_per_magnetic_atom": 0}, {"order": "spins opposed in none of the Mn2–Mn3 pairs at 2.82 Å, all of the Mn3–Mn3 pairs at 3.39 Å, none of the Mn2–Mn4 pairs at 3.46 Å, none of the Mn1–Mn2 pairs at 3.48 Å and none of the Mn3–Mn4 pairs at 3.51 Å", "energy_meV_per_magnetic_atom": 2.6}, {"order": "spins opposed in half of the Mn2–Mn3 pairs at 2.82 Å, none of the Mn3–Mn3 pairs at 3.39 Å, half of the Mn2–Mn4 pairs at 3.46 Å, half of the Mn1–Mn2 pairs at 3.48 Å and none of the Mn3–Mn4 pairs at 3.51 Å", "energy_meV_per_magnetic_atom": 8.1}, {"order": "spins opposed in all of the Mn2–Mn3 pairs at 2.82 Å, none of the Mn3–Mn3 pairs at 3.39 Å, none of the Mn2–Mn4 pairs at 3.46 Å, none of the Mn1–Mn2 pairs at 3.48 Å and all of the Mn3–Mn4 pairs at 3.51 Å", "energy_meV_per_magnetic_atom": 10.8}]}, "ground_state": {"method": "r²SCAN+U", "program": "dft", "energy_above_hull_meV_per_atom": 51}, "notes_on_the_results": {"notes": ["By their coarse meshes of k-points, the list's energies can be several meV off.", "The magnetic order is undecided, since the lowest states are too close to rank with confidence. The values are for one of them.", "This is the lowest state found from 52 collinear starts. The list's distances and energies, per Mn, are from rougher runs with fewer k-points, on the structure relaxed from parallel spins. The list leaves out further states, from +13.3 up.", "The electrons with a U may settle in several states, and this is the lowest that a search found in this cell.", "It is a half-metal, with its gap in the minority spin.", "The crystal comes out as a metal with its U, which suits insulators: a U favours moments, and an order of charges or orbitals that would open a gap can be missed."]}}